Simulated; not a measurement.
{"formula": "Ti3Te", "space_group": "P2_1/m", "property": "altermagnetism and spin splitting", "method": {"name": "r²SCAN", "program": "dft", "known_error": "Its classing of a given order agreed with a second analysis for all 137 antiferromagnets in our tests, so it is as sure as the calculated order and structure."}, "notes": ["In the calculated order, spins are opposed in all of the Ti1–Ti1 pairs at 2.77 Å and in none of the Ti1–Ti2 pairs at 2.98 Å. An element's sites are numbered as they come in the structure. The real crystal's pattern can be another.", "The values leave out spin–orbit coupling."], "caution": "The crystal's structure or ground state is in some doubt; see the notes after the results.", "values": {"is_altermagnet": false, "largest_spin_moment_within_a_sphere_μB": 0.47}, "structure": {"cell": {"a": 6.202, "b": 3.605, "c": 7.113, "beta": 109.85}, "sites": [["Ti", "2e", 0.0632, 0.25, 0.3805], ["Ti", "2e", 0.2975, 0.25, 0.8815], ["Ti", "2e", 0.6024, 0.25, 0.3852], ["Te", "2e", 0.7411, 0.25, 0.825]], "relaxed_in": "r²SCAN", "starting_structure": "a calculated one from the Alexandria database"}, "ground_state": {"method": "r²SCAN", "program": "dft", "energy_above_hull_meV_per_atom": 67, "magnetic_order": "antiferromagnetic"}, "notes_on_the_results": {"notes": ["It isn't an altermagnet, since an inversion takes one spin's atoms to the other's, which makes the two spins' bands the same at every k-point. None of the orders that were searched is one.", "The remaining notes are on the crystal's structure and ground state.", "Another structure of this formula, one built by analogy with a form of Zr₃Te, in space group I-4, lies 43 meV per atom below the crystal.", "Only some starts reach its moments, and DFT often gives such a metal moments that the real one lacks, so this one's may not be real."]}}